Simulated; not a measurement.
{"formula": "Au4GaSn", "space_group": "Cmc2_1", "property": "relaxed structure and formation energy", "method": {"name": "r²SCAN", "program": "dft", "known_error": "On alloys and other crystals with few anions or none in our tests, it missed measured formation enthalpies by 0.05 eV per atom and volumes by 1.5% on average. Its competing phases and elements may have used any of our builds. Put on one zero, their energies agreed within 0.13 meV per atom in nine of ten, but about one magnetic run in fifty ended in another state."}, "notes": ["A learned potential took the relaxation's first steps, and DFT finished it. No distortion of lower symmetry was looked for, except any that an order of spins or orbitals brings, so the crystal may be unstable against one.", "The values with spin–orbit coupling rest on a further run, with no atom moved. All the others leave it out.", "The hull is built from a list of measured and predicted phases of these elements, in the same method. Most of those were relaxed by a learned potential and then loosely by DFT, which in a few left the potential's cell as it was.", "In our tests the cohesive energies of 22 transition metals missed by 0.4 eV per atom on average, and a compound carries its elements' errors in proportion.", "The states at the Fermi level are averaged over about 0.1 eV.", "A label such as Au1 counts that element's sites, in the structure's order.", "The formation energy is relative to fcc Au, α-Ga and grey Sn.", "Our list of phases has no other structure of this formula, so none was compared.", "r²SCAN puts grey tin, the reference for Sn, about 0.1 eV per atom too far below white tin, the metal (against the real difference in Mehl et al., arXiv:2010.07168). So a metal's formation energy can be about 0.1 eV too high for each Sn atom, as our fit to measured intermetallics also finds, with a wide scatter. That changes its energy above the hull only where elemental Sn is a competing phase."], "structure": {"cell": {"a": 3.54, "b": 20.244, "c": 6.516}, "sites": [["Au", "4a", 0, 0.0655, 0], ["Au", "4a", 0, 0.1837, 0.4146], ["Au", "4a", 0, 0.3231, 0.57], ["Au", "4a", 0, 0.387, 0.1761], ["Ga", "4a", 0, 0.2181, 0.8031], ["Sn", "4a", 0, 0.4647, 0.8276]], "relaxed_in": "r²SCAN", "before_relaxation": {"source": "a calculated one, made by putting other elements into a structure from the Materials Project or the Crystallography Open Database and relaxing it with the learned potential PET-OMat", "space_group": "Cmc2_1", "cell": {"a": 3.582, "b": 20.453, "c": 6.572}, "sites": [["Au", "4a", 0, 0.0655, 0], ["Au", "4a", 0, 0.1815, 0.4197], ["Au", "4a", 0, 0.3234, 0.5766], ["Au", "4a", 0, 0.388, 0.1818], ["Ga", "4a", 0, 0.2186, 0.8092], ["Sn", "4a", 0, 0.4641, 0.8306]]}}, "values": {"formation_energy_eV_per_atom": -0.068, "energy_above_hull_meV_per_atom": 53, "cohesive_energy_eV_per_atom": 3.37, "band_gap_eV": 0.0, "states_at_fermi_level_per_eV_per_atom": 0.35, "unenhanced_sommerfeld_coefficient_mJ_per_K2_per_mol_of_atoms": 0.83, "density_g_per_cm3": 13.88, "volume_Å3_per_atom": 19.46, "magnetic_order": "none", "formation_energy_with_spin_orbit_eV_per_atom": -0.068, "band_gap_with_spin_orbit_eV": 0.0, "states_at_fermi_level_with_spin_orbit_per_eV_per_atom": 0.35, "dimensions_of_bonding": 3, "is_polar": true, "nearest_neighbours_Å": {"Au–Ga": 2.61, "Au–Sn": 2.76}, "neighbours": {"Au1": "4 Sn (2 at 2.84 and 2 at 2.93 Å) and 4 Au (2 at 2.90 and 2 at 2.92 Å)", "Au2": "3 Ga (1 at 2.63 and 2 at 2.76 Å) and 5 Au (2 at 2.84, 2 at 2.86 and 1 at 3.00 Å)", "Au3": "3 Ga (1 at 2.61 and 2 at 2.62 Å), 6 Au at 2.86 to 3.00 Å and 1 Sn at 3.32 Å", "Au4": "2 Sn at 2.76 and 3.16 Å, 5 Au (2 at 2.84, 1 at 2.87 and 2 at 2.92 Å) and 2 Ga at 2.89 Å", "Ga": "8 Au at 2.61 to 2.89 Å", "Sn": "7 Au at 2.76 to 3.32 Å"}, "shortest_distances_of_other_pairs_Å": {"Ga–Ga": 3.54, "Sn–Sn": 3.54}, "lowest_mixture_of_other_formulas": [{"formula": "Au3Ga2", "space_group": "Pnma", "share_of_atoms": 0.417, "formation_energy_eV_per_atom": -0.187, "structure_is_from": "Alexandria"}, {"formula": "AuSn", "space_group": "P6_3/mmc", "share_of_atoms": 0.333, "formation_energy_eV_per_atom": -0.13, "structure_is_from": "the Materials Project"}, {"formula": "Au", "share_of_atoms": 0.25}], "energy_above_that_mixture_meV_per_atom": 53}, "notes_on_the_results": {"notes": ["No lower state came from starting with parallel spins."]}, "run_times": {"relaxation_and_ground_state": ["The learned potential PET-MAD, first guess at the structure, which DFT may not use (12 atoms): 18 s on 4 vCPUs (AMD EPYC).", "r²SCAN single point, 4 runs (12 atoms): from 25 s (144 k-points, light settings) to 52 s (144 k-points, spin-polarised, light settings) on 4 vCPUs (Intel Xeon), summing to 2.7 min.", "r²SCAN single point (12 atoms, 400 k-points): 22 s on 16 vCPUs (Intel Xeon).", "r²SCAN relaxation, 2 runs (12 atoms): 18 s (240 k-points, 9 steps) and 95 s (400 k-points, 5 steps) on 16 vCPUs.", "r²SCAN single point with band energies (12 atoms, 240 k-points, bands at 186 k-points): 34 s on 16 vCPUs (Intel Xeon).", "r²SCAN single point with density of states (12 atoms, 135 k-points, 1,080-point k-mesh for the density of states): 44 s on 16 vCPUs (Intel Xeon).", "r²SCAN+SOC single point with density of states (12 atoms, 135 k-points, 1,080-point k-mesh for the density of states): 2.7 min on 16 vCPUs (Intel Xeon).", "Together these used 1.9 vCPU-hours."]}}